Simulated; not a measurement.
{"reaction": "SeH(OEt) → Se + EtOH", "what": "Reductive elimination of H–OEt from ethoxohydridoselenium, in the gas", "ligands": {"OEt": "ethoxo"}, "about": "Each species is calculated as one uncharged molecule in vacuum, in its lowest form found, whatever its form in a real solid, liquid or vapour. Molecules are chosen to fill series, and some have never been made.", "series": ["Reductive elimination of H–OEt from MH(OEt), in the gas", "Reductive elimination of H–X from SeHX, in the gas"], "method": {"program": "The DFT code, in Gaussian basis sets, with all electrons and scalar relativity (X2C).", "structures": "Shapes, conformers and spins were searched with the learned potential OrbMol-v2. The lowest few of each spin were then relaxed in PBE0-D3(BJ), which also gave the harmonic vibrations. That used x2c-TZVPPall on C and H, and the energies' basis on other atoms.", "energies": "Single points on those structures, each with a search for lower electronic states, in x2c-TZVPPall (quadruple zeta from K on) with added diffuse functions, and with no counterpoise correction. Open shells are unrestricted, and so is a singlet where that lowers it. Each species has the spin that is lowest in ωB97M-V, which is the main method. ωB97M(2) is a double hybrid.", "CCSD(T)": "On restricted Hartree–Fock orbitals, in x2c-TZVPPall, plus MP2's change on going to x2c-QZVPPall with added diffuse functions. Hf to Hg instead have cc-pwCVTZ-PP and cc-pwCVQZ-PP, with core potentials. The valence is correlated, with any shells just under it, and the rest is frozen. It isn't extrapolated to a complete basis.", "thermal_terms": "An ideal gas at 1 bar, of rigid rotors with PBE0-D3(BJ)'s unscaled harmonic vibrations. The entropy of modes under about 100 cm⁻¹ is damped by Grimme's formula. Only one conformer counts, so entropies and free energies of floppy molecules are rough. All the methods share these terms, and the spin–orbit shift.", "charges_and_bond_orders": "Intrinsic charges and spin populations come from the DFT code's own form of intrinsic atomic orbitals, and bond orders are Wiberg–Mayer indices in similar orbitals.", "spin_orbit_coupling": "Only degenerate radicals' first-order lowering is counted, from their PBE0 orbitals, or for a free atom from the DFT code's built-in PBE atom."}, "check_against_measurements": "This reaction counts as unchecked, as the check had too few cases like it. On 16 measured enthalpies of reductive elimination (of H2, CH4, SiH4 or a halogen, mostly from groups 13 and 14), ωB97M-V is off by a mean of 11 kJ/mol (3.7%), and passes the marks that were set beforehand.", "check_of_the_search": "Of 139 random reactions that were searched again, with 2.5 times the effort and other random starts, 0 of 263 species and 2 of 32 saddles came out over 4 kJ/mol lower. The largest fall in a barrier was 41 kJ/mol (13%). The reaction enthalpies moved by a mean of 0.1 kJ/mol (0.04%). That leaves out 1 whose repeat hadn't ended.", "products_less_reactants": {"enthalpy_at_298_K_kJ_per_mol": {"ωB97M-V": 90.3, "PBE0-D3(BJ)": 99.1, "r²SCAN-D4": 104.8, "ωB97M(2)": 100.4, "CCSD(T)": 89.8}, "agreement": "The 5 values agree on its sign. They span 15 kJ/mol, or 17% of ωB97M-V's.", "its_parts_kJ_per_mol": {"ωB97M-V electronic energy": 94.0, "spin–orbit shift": -12.1, "PBE0-D3(BJ) zero-point energy": 6.3, "heating to 298 K": 2.0}, "PBE0-D3(BJ)_entropy_at_298_K_J_per_mol_K": 118, "ωB97M-V_Gibbs_energy_at_1_bar_kJ_per_mol": {"298 K": 55, "500 K": 31, "700 K": 7}, "D3(BJ)_dispersion's_part_of_PBE0's_value_kJ_per_mol": 6.0}, "barrier": {"path": "One step, in the reactant's spin, in which a hydrogen moves from the centre to the ligand, which leaves. No other mechanism was searched, and one may be faster. No saddle in the product's spin was searched, nor the crossing to it, so the real rate may be higher or lower by powers of ten.", "search": "It's the lowest found in 24 tries with the learned potential OrbMol-v2, refined in PBE0-D3(BJ). It was followed downhill to both sides in PBE0-D3(BJ) too.", "check_against_measurements": "This reaction counts as unchecked, as the check had too few cases like it. A check on 9 measured activation energies (of β-hydride elimination from alkyls of B, Al and Ga, and of the decay of SiH4, Si2H6 and GeH4) missed its marks, as only 5 gave a saddle in PBE0. With ωB97M-V added for such saddles, 9 of the same cases give one, and ωB97M-V is off by a mean of 10 kJ/mol (6.3%), and most on Si2H6, whose saddle lies under its products. Its changes between like molecules are 83% off, and too few are clear for a verdict.", "notes": ["The saddle is a singlet, and leads to products of that spin or to their complex. Reaching the triplet product needs a change of spin, and a saddle in that spin may lie lower."], "from_the_separate_reactants_to_the_saddle_without_tunnelling": {"enthalpy_at_298_K_kJ_per_mol": {"ωB97M-V": 169.0, "PBE0-D3(BJ)": 164.0, "r²SCAN-D4": 157.1, "ωB97M(2)": 166.2, "CCSD(T)": 162.4}, "agreement": "The 5 values agree on its sign. They span 12 kJ/mol, or 7% of ωB97M-V's.", "its_parts_kJ_per_mol": {"ωB97M-V electronic energy": 175.3, "spin–orbit shift": 0.0, "PBE0-D3(BJ) zero-point energy": -5.5, "heating to 298 K": -0.8}, "PBE0-D3(BJ)_entropy_at_298_K_J_per_mol_K": -4, "ωB97M-V_Gibbs_energy_at_1_bar_kJ_per_mol": {"298 K": 170, "500 K": 171, "700 K": 173}, "D3(BJ)_dispersion's_part_of_PBE0's_value_kJ_per_mol": -0.2}, "saddle_in_PBE0-D3(BJ)": {"imaginary_wavenumber_cm⁻¹": 1510, "breaking": [{"bond": "Se–H", "length_Å": 1.591, "order": 0.6}, {"bond": "Se–O", "length_Å": 1.977, "order": 0.85}], "forming": [{"bond": "O–H", "length_Å": 1.304, "order": 0.31}], "moving_hydrogen's_intrinsic_charge_e": 0.28, "centre's_intrinsic_charge_e": -0.07, "atoms_Å": "Se 0.000 0.000 0.000; H -0.722 0.845 -1.138; C -3.593 -0.377 -2.130; C -2.295 -0.791 -1.484; O -1.824 0.305 -0.697; H -3.989 -1.209 -2.716; H -3.444 0.472 -2.797; H -4.333 -0.104 -1.377; H -1.539 -1.059 -2.229; H -2.425 -1.649 -0.818"}}, "rates": {"method": "Transition-state theory for this one path, with no tunnelling or recrossing. It's capped where the step or its reverse would outrun the collisions of hard spheres 5 Å across. No saddle in the product's spin was searched, nor the crossing to it, so the real rate may be higher or lower by powers of ten. It's the forward rate alone, in the high-pressure limit, so a small molecule at a reactor's pressure can be far slower, and a surface far faster. The rates aren't checked against measurements, and an error of 10 kJ/mol changes one 8-fold at 300 °C. The methods share their entropies, whose error can be tenfold too, and isn't in the spread.", "200 °C": {"log10_of_the_rate_per_s": {"ωB97M-V": -5.9, "PBE0-D3(BJ)": -5.4, "r²SCAN-D4": -4.6, "ωB97M(2)": -5.6, "CCSD(T)": -5.2}, "spread_across_methods_in_powers_of_ten": 1.3, "in_ωB97M-V": {"set_by": "the saddle", "ΔH_kJ_per_mol": 168, "log10_of_the_prefactor_of_exp(−ΔH/RT)_per_s": 12.7}}, "300 °C": {"log10_of_the_rate_per_s": {"ωB97M-V": -2.6, "PBE0-D3(BJ)": -2.1, "r²SCAN-D4": -1.5, "ωB97M(2)": -2.3, "CCSD(T)": -2.0}, "spread_across_methods_in_powers_of_ten": 1.1, "in_ωB97M-V": {"set_by": "the saddle", "ΔH_kJ_per_mol": 168, "log10_of_the_prefactor_of_exp(−ΔH/RT)_per_s": 12.7}}, "400 °C": {"log10_of_the_rate_per_s": {"ωB97M-V": -0.2, "PBE0-D3(BJ)": 0.1, "r²SCAN-D4": 0.7, "ωB97M(2)": 0.0, "CCSD(T)": 0.3}, "spread_across_methods_in_powers_of_ten": 0.9, "in_ωB97M-V": {"set_by": "the saddle", "ΔH_kJ_per_mol": 167, "log10_of_the_prefactor_of_exp(−ΔH/RT)_per_s": 12.7}}}, "species": [{"species": "SeH(OEt)", "name": "ethoxohydridoselenium", "formula": "C2H6OSe", "spin": "singlet", "starts_relaxed": {"by the learned potential": 32, "by DFT, until clearly higher": 3}, "in_PBE0-D3(BJ)": {"bonds_to_the_centre": [{"ligand": "H", "count": 1, "distances_Å": {"Se–H": 1.477}, "bond_order": 0.96, "relaxed_force_constant_N_per_m": 323, "ligand's_intrinsic_charge_e": 0.06}, {"ligand": "OEt", "count": 1, "distances_Å": {"Se–O": 1.791}, "bond_order": 0.89, "relaxed_force_constant_N_per_m": 351, "ligand's_intrinsic_charge_e": -0.32}], "angles_degrees": {"H–Se–O": [97]}, "centre's_charge_e": {"intrinsic": 0.27, "Bader": 0.58}, "dipole_moment_D": 1.42, "highest_filled_level_eV": -6.72, "orbital_gap_eV": 5.59, "zero_point_energy_kJ_per_mol": 204.1, "entropy_at_298_K_J_per_mol_K": 329, "strongest_harmonic_infrared_bands_[cm⁻¹,km/mol]": [[1081, 74], [1138, 53], [2354, 33], [3056, 39], [3139, 39]], "atoms_Å": "Se 0.000 0.000 0.000; H 0.885 0.235 -1.159; C -3.303 -0.711 -2.206; C -1.932 -0.981 -1.638; O -1.550 0.163 -0.884; H -3.632 -1.564 -2.803; H -3.290 0.172 -2.845; H -4.026 -0.549 -1.406; H -1.205 -1.153 -2.441; H -1.936 -1.869 -0.997"}}, {"species": "Se", "name": "selenium atom", "formula": "Se", "spin": "triplet", "⟨S²⟩_in_ωB97M-V": 2.003, "spins_tried": ["singlet", "triplet"], "electronic_energies_of_other_low_spins_over_this_one_kJ_per_mol": {"broken-symmetry singlet (a mixture of spins, with ⟨S²⟩ = 1.01 in ωB97M-V)": {"ωB97M-V": 37.3, "PBE0-D3(BJ)": 37.9, "r²SCAN-D4": 34.9, "ωB97M(2)": 42.4}}, "in_PBE0-D3(BJ)": {"centre's_intrinsic_spin_population": 2.0, "dipole_moment_D": 0.0, "highest_filled_level_eV": -6.86, "orbital_gap_eV": 2.66, "zero_point_energy_kJ_per_mol": 0.0, "entropy_at_298_K_J_per_mol_K": 177, "atoms_Å": "Se 0.000 0.000 0.000"}}, {"species": "EtOH", "name": "ethanol", "formula": "C2H6O", "smiles": "CCO", "spin": "singlet"}], "run_times": ["search over shapes, conformers and spins, with the learned potential OrbMol-v2, 2 runs (9 to 10 atoms): 52 to 65 s each on 4 vCPUs (AMD EPYC, Intel Xeon).", "PBE0-D3(BJ) relaxations and vibrations, in the DFT code, 3 runs (1 to 10 atoms): 13 to 155 s each on 4 vCPUs (AMD EPYC).", "single points in four functionals, with PBE0's charges and bond orders, in the DFT code, 5 runs (1 to 10 atoms): 11 to 226 s each on 4 vCPUs (AMD EPYC).", "CCSD(T) in a triple-zeta basis, and MP2 in a quadruple-zeta one, in the DFT code, 3 runs (9 to 10 atoms): 7 to 59 s each on 8 vCPUs (AMD EPYC).", "CCSD(T) in a triple-zeta basis, and MP2 in a quadruple-zeta one, in the DFT code (1 atoms): 7 s on 4 vCPUs (AMD EPYC).", "search for the saddle point, with the learned potential OrbMol-v2 (10 atoms): 86 s on 4 vCPUs (AMD EPYC).", "PBE0-D3(BJ) saddle search and vibrations, in the DFT code (10 atoms): 180 s on 4 vCPUs (AMD EPYC)."]}